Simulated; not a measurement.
{"formula": "Tl2CeO2F2", "space_group": "I4/mmm", "property": "spin–orbit splittings at the band edges", "method": {"name": "r²SCAN with spin–orbit coupling", "program": "dft", "known_error": "In our tests on 11 semiconductors with no atom heavier than tellurium, r²SCAN's split-off energies were typically 5% under the measured ones (in Carrier and Wei, arXiv:cond-mat/0403409), while its gaps are usually too narrow, and its spin splittings have had only one test against measurement (Sakano et al., arXiv:1205.3005)."}, "notes": ["The bands, and so the gap, were made self-consistent with spin–orbit coupling, with no atom moved.", "The crystal has an inversion, which with time reversal keeps every level twofold, so no band's spins are split.", "Coordinates of k are in the reciprocal axes of the conventional cell.", "The remaining notes are on the crystal's structure and ground state.", "The gap in r²SCAN is typically 20 to 30% too narrow, by our tests.", "With spin–orbit coupling a gap in r²SCAN is usually too narrow, so it needn't be nearer the real one than the gap without."], "structure": {"cell": {"a": 4.39, "c": 14.311}, "sites": [["Tl", "4e", 0, 0, 0.3552], ["Ce", "2a", 0, 0, 0], ["O", "4c", 0, 0.5, 0], ["F", "4e", 0, 0, 0.1603]], "relaxed_in": "r²SCAN", "starting_structure": "a calculated one from the Alexandria database"}, "values": {"r²SCAN_gap_without_the_coupling_eV": 2.28, "r²SCAN_gap_with_the_coupling_eV": 2.16, "valence_top_at": "Γ", "conduction_bottom_at": "near k = (0.5, 0, 0)", "valence_spin_splitting_meV": 0, "valence_spin_splitting_coefficient_α_eV_Å": 0, "conduction_spin_splitting_meV": 0, "conduction_spin_splitting_coefficient_α_eV_Å": 0}, "ground_state": {"method": "r²SCAN", "program": "dft", "energy_above_hull_meV_per_atom": 119, "magnetic_order": "none"}, "notes_on_the_results": {"notes": ["Without the coupling, the valence edge at Γ has three levels within 101 meV. With it, the second pair of levels there lies 5.1 meV lower than the first, and the third 357 meV lower. The closest fit to one threefold level has a split-off energy of 346 meV. That doesn't count as a value, since the fit misses one of the levels by 34 meV.", "Without the coupling, the conduction edge isn't a threefold level that lies clear of the other bands, so it gets no split-off energy."]}, "run_times": {"this_property": ["r²SCAN+SOC single point with band energies (7 atoms, 64 k-points, with a search for the band edges over many further k-points): 8 s on 16 vCPUs (Intel Xeon)."]}}